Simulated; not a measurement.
{"formula": "Tl2La2PaS6", "space_group": "C2/m", "property": "relaxed structure and formation energy", "method": {"name": "r²SCAN+rVV10", "program": "dft", "known_error": "On compounds of Pa to Cm in our tests, with or without rVV10, it missed over 50 measured formation enthalpies by 0.07 to 0.08 eV per atom and 147 volumes by 2.2% on average. Its competing phases and elements may have used any of our builds. Put on one zero, their energies agreed within 0.13 meV per atom in nine of ten, but about one magnetic run in fifty ended in another state."}, "notes": ["A learned potential took the relaxation's first steps, and DFT finished it. No distortion of lower symmetry was looked for, except any that an order of spins or orbitals brings, so the crystal may be unstable against one.", "The values with spin–orbit coupling rest on a further run, with no atom moved and the spins started along c. All the others leave it out. With Pa to Cm we haven't tested the coupling's effect on the formation energy against measurement, and it can differ much between functionals and between programs.", "The hull is built from a list of measured and predicted phases of these elements, in the same method. Most of those were relaxed by a learned potential and then loosely by DFT, which in a few left the potential's cell as it was.", "In our tests the cohesive energies of Th to Cm missed by up to 1 eV per atom.", "Without spin–orbit coupling, which lowers free atoms of Tl, Pb, Bi and Po, the cohesive energy is too high.", "A label such as S1 counts that element's sites, in the structure's order.", "Our list of phases has no other structure of this formula, so none was compared.", "Few compounds of Pa have been made, so a missing competing phase is likelier than usual.", "A partly filled 5f shell has several states in r²SCAN, and a calculation can end in one that is up to 0.1 eV per atom above the lowest, with another gap and another ranking of the magnetic orders.", "The moments on protactinium are the spins alone, without the orbital moment, which opposes the spin and is usually as large or larger. The real moments on protactinium, and their order, may be quite different, or they may vanish.", "Protactinium has no stable isotope, so this crystal is radioactive.", "With spin–orbit coupling a gap in r²SCAN+rVV10 is usually too narrow, so it needn't be nearer the real one than the gap without.", "r²SCAN+rVV10 can choose the wrong magnetic order, or give one to a crystal that really has none."], "caution": "Some of these results are doubtful; see the notes after them.", "structure": {"cell": {"a": 7.301, "b": 12.569, "c": 7.716, "beta": 108.47}, "sites": [["Tl", "4g", 0, 0.1686, 0], ["La", "4h", 0, 0.3343, 0.5], ["Pa", "2c", 0, 0, 0.5], ["S", "4i", 0.2444, 0, 0.2946], ["S", "8j", 0.2249, 0.1601, 0.7006]], "relaxed_in": "r²SCAN+rVV10", "before_relaxation": {"source": "a calculated one from the Alexandria database", "space_group": "C2/m", "cell": {"a": 7.319, "b": 12.592, "c": 7.861, "beta": 107.99}, "sites": [["Tl", "4g", 0, 0.1667, 0], ["La", "4h", 0, 0.3343, 0.5], ["Pa", "2c", 0, 0, 0.5], ["S", "4i", 0.2442, 0, 0.2997], ["S", "8j", 0.2213, 0.1592, 0.6953]]}}, "values": {"formation_energy_eV_per_atom": -1.748, "energy_above_hull_meV_per_atom": 86, "cohesive_energy_eV_per_atom": 5.25, "band_gap_eV": 0.66, "gap_is_direct": false, "least_direct_gap_eV": 0.72, "density_g_per_cm3": 5.49, "volume_Å3_per_atom": 30.53, "magnetic_order": "ferromagnetic", "kind_of_order_is_decided_in_this_method": false, "net_moment_μB_per_formula_unit": 1.0, "formation_energy_with_spin_orbit_eV_per_atom": -1.719, "band_gap_with_spin_orbit_eV": 0.5, "dimensions_of_bonding": 3, "is_polar": false, "nearest_neighbours_Å": {"Pa–S": 2.74, "La–S": 2.88, "Tl–S": 3.21}, "neighbours": {"Tl": "6 S (2 at 3.21, 2 at 3.23 and 2 at 3.33 Å) [TlS₆ octahedron, angles 76 to 101°]", "La": "6 S (2 at 2.88, 2 at 2.90 and 2 at 2.91 Å) [LaS₆ octahedron, angles 81 to 97°]", "Pa": "6 S at 2.74 Å [PaS₆ octahedron, angles 86 to 94°]", "S1": "1 Pa at 2.74 Å, 2 La at 2.91 Å and 2 Tl at 3.21 Å", "S2": "1 Pa at 2.74 Å, 2 La at 2.88 and 2.90 Å and 2 Tl at 3.23 and 3.33 Å"}, "lowest_mixture_of_other_formulas": [{"formula": "La2PaS5", "space_group": "Pnma", "share_of_atoms": 0.727, "formation_energy_eV_per_atom": -2.365, "structure_is_by_analogy": true}, {"formula": "Tl2S", "space_group": "P3", "share_of_atoms": 0.273, "formation_energy_eV_per_atom": -0.418, "structure_is_from": "the Materials Project"}], "energy_above_that_mixture_meV_per_atom": 86}, "notes_on_the_results": {"notes": ["Through its 6 S, Tl shares edges with 3 Tl, 4 La and 2 Pa, and corners with 4 La and 2 Pa. Through its 6 S, La shares edges with 4 Tl, 3 La and 3 Pa, and corners with 4 Tl. Through its 6 S, Pa shares edges with 4 Tl and 6 La, and corners with 4 Tl.", "The formation energy is relative to hcp Tl, double hcp La, tetragonal Pa and orthorhombic S₈.", "The magnetic order is undecided, since the lowest states are too close to rank with confidence.", "The band gap is indirect, from Γ to the zone-boundary point k = (0, 1, 0.5). Both edges of the gap belong to the majority spin. The least direct gap within one spin lies at the zone-boundary point k = (0, 0, 0.5). r²SCAN puts the filled 5f levels of protactinium too high and the empty ones too low, so the real gap may be much wider than r²SCAN's. Here k is in the reciprocal axes of the conventional cell.", "Spin–orbit coupling changes the gap by at most a third, and on average narrows the direct gaps by under a third of the least one, so the bands are taken not to be inverted by it."]}, "run_times": {"relaxation_and_ground_state": ["The learned potential PET-MAD, first guess at the structure, which DFT may not use (11 atoms): 9 s on 4 vCPUs (AMD EPYC).", "r²SCAN+rVV10 single point, 7 runs (11 atoms): from 7 s (32 k-points, light settings) to 29 s (42 k-points, spin-polarised, light settings) on 4 vCPUs (Intel Xeon), summing to 2.5 min.", "r²SCAN+rVV10 single point, 8 runs (spin-polarised): from 8 s (22 atoms, 21 k-points, light settings) to 21 s (11 atoms, 192 k-points) on 16 vCPUs, summing to 1.7 min.", "r²SCAN+rVV10 relaxation, 4 runs (spin-polarised): from 18 s (11 atoms, 5×5×5 k-mesh, 2 steps) to 31 s (11 atoms, 63 k-points, 6 steps) on 16 vCPUs (Intel Xeon), summing to 96 s.", "r²SCAN+rVV10 single point with band energies, 4 runs (11 atoms, spin-polarised): from 15 s (32 k-points, bands at 15 k-points) to 74 s (120 k-points, bands at 10 k-points) on 16 vCPUs (Intel Xeon), summing to 2.9 min.", "r²SCAN+rVV10+SOC single point with band energies, 2 runs (11 atoms, 32 k-points): 19 s (bands at 15 k-points) and 40 s (with a search for the band edges over many further k-points) on 16 vCPUs (Intel Xeon).", "Together these used 2.1 vCPU-hours."]}}